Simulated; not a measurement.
{"formula": "ZrTi2In4", "space_group": "I4/mmm", "property": "plasma frequency and Fermi velocity", "method": {"name": "r²SCAN", "program": "The DFT code and BoltzTraP2 26.3.1", "known_error": "In our tests on 28 metals, its plasma frequencies missed the measured ones by 13% in the median and were mostly too high, most of all in the magnets Fe and FeSn, at 1.7 and 2.6 times the measured."}, "notes": ["BoltzTraP2 interpolated the bands from 349 irreducible k-points. The sums over the Fermi surface are at 300 K, without spin–orbit coupling. The plasma frequency is Drude's, unscreened. All electrons are taken to have one mean free path λ, which isn't calculated. Correlations that make electrons heavier are left out.", "These are the figures of the magnetic order that is given, and can change much with that order."], "caution": "The crystal's structure or ground state is in some doubt; see the notes after the results.", "structure": {"cell": {"a": 7.105, "c": 5.779}, "sites": [["Zr", "2a", 0, 0, 0], ["Ti", "4d", 0, 0.5, 0.25], ["In", "8h", 0.2979, 0.2979, 0]], "relaxed_in": "r²SCAN", "starting_structure": "a calculated one from the Alexandria database"}, "values": {"plasma_frequency_eV": 3.05, "rms_fermi_velocity_1e5_m_per_s": 3.29, "resistivity_times_mean_free_path_1e-16_ohm_m2": 19.1, "lowest_plasma_frequency_eV": 3.01, "highest_plasma_frequency_eV": 3.13, "resistivity_times_mean_free_path_along_best_axis_1e-16_ohm_m2": 18.4, "resistivity_times_mean_free_path_along_worst_axis_1e-16_ohm_m2": 20.6, "spin_polarisation_of_current_percent": -40}, "ground_state": {"method": "r²SCAN", "program": "dft", "energy_above_hull_meV_per_atom": 70, "magnetic_order": "ferromagnetic", "kind_of_order_is_decided_in_this_method": false}, "notes_on_the_results": {"notes": ["The plasma frequency is 3.01 eV in the ab plane and 3.13 along c, with a root mean square of 3.05.", "The resistivity times λ is 18.4 × 10⁻¹⁶ Ω m² in the ab plane and 20.6 along c, with a harmonic mean of 19.1.", "The mean plasma frequency is 1.67 eV for the majority spin and 2.55 eV for the minority spin, which add in squares. In these sums the two spins have 0.27 and 0.41 states per eV and atom, with root-mean-square velocities of 2.85 and 3.55 × 10⁵ m/s. With one relaxation time, the current's spin polarisation is 40%, in favour of the minority spin.", "The remaining notes are on the crystal's structure and ground state.", "The magnetic order is undecided, since the lowest states are too close to rank with confidence. DFT often gives a metal weak moments that the real one lacks, so this one's may not be real."]}, "run_times": {"this_property": ["r²SCAN single point with band energies, 5 runs (7 atoms, 768 k-points, spin-polarised): from 16 s (bands at 59 k-points) to 31 s (bands at 320 k-points) on 16 vCPUs (AMD EPYC), summing to 2.0 min.", "BoltzTraP2, band interpolation and Boltzmann transport, 3 runs (7 atoms, 11 bands): from 4 s (59 irreducible k-points) to 5 s (349 irreducible k-points) on 4 vCPUs (AMD EPYC), summing to 13 s.", "Together these used 34 vCPU-minutes."]}}